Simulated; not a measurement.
{"formula": "Cs2PdICl3", "space_group": "Amm2", "property": "electric field gradients and quadrupole couplings", "method": {"name": "r²SCAN+rVV10", "program": "dft", "known_error": "In our tests on 74 crystals, 83 quadrupole couplings of various elements lay typically 10% from the measured ones, and within 25% four times in five, though small ones can be far off."}, "notes": ["The gradients are for atoms at rest. Vzz is the tensor's principal value of largest size. A coupling is the size of eQVzz/h, for the isotope's tabulated quadrupole moment Q (Stone, IAEA, INDC(NDS)-0833, 2021). A site's number counts its element's sites in the structure's order.", "Spin–orbit coupling is left out, which can move the gradients at and beside I. In our tests it moved some heavy elements' by next to nothing, and Bi's in Bi₂Se₃ by over half.", "The remaining notes are on the crystal's structure and ground state.", "In our tests on compounds of Rh, Ir, Pd, Pt or Au with oxygen or a halogen, the gap in r²SCAN+rVV10 was typically 30 to 50% narrower than HSE06's, which may itself be too wide."], "caution": "Some of these results are doubtful; see the notes after them.", "values": {"sites": {"Cs": {"Vzz_1e21_V_per_m2": 4.98, "asymmetry": 0.86, "isotope": "133Cs", "quadrupole_coupling_size_MHz": 0.413, "highest_NQR_line_MHz": 0.081}, "Pd": {"Vzz_1e21_V_per_m2": null}, "I": {"Vzz_1e21_V_per_m2": 62.8, "asymmetry": 0.13, "isotope": "127I", "quadrupole_coupling_size_MHz": 1045, "highest_NQR_line_MHz": 313}, "Cl1": {"Vzz_1e21_V_per_m2": 15.8, "asymmetry": 0.2, "Vzz_axis": "along c (towards a neighbouring Pd)", "isotope": "35Cl", "quadrupole_coupling_size_MHz": 31.2, "highest_NQR_line_MHz": 15.7}, "Cl2": {"Vzz_1e21_V_per_m2": 17.7, "asymmetry": 0.21, "Vzz_axis": "along b (towards a neighbouring Pd)", "isotope": "35Cl", "quadrupole_coupling_size_MHz": 34.9, "highest_NQR_line_MHz": 17.6}}}, "structure": {"cell": {"a": 4.72, "b": 11.359, "c": 9.925}, "sites": [["Cs", "4d", 0, 0.2261, 0], ["Pd", "2b", 0.5, 0, 0.2581], ["I", "2b", 0.5, 0, 0.5205], ["Cl", "2b", 0.5, 0, 0.0195], ["Cl", "4e", 0.5, 0.2042, 0.256]], "relaxed_in": "r²SCAN+rVV10", "starting_structure": "a calculated one, made by putting other elements into a structure from the Materials Project or the Crystallography Open Database and relaxing it with the learned potential PET-OMat"}, "ground_state": {"method": "r²SCAN+rVV10", "program": "dft", "energy_above_hull_meV_per_atom": 28, "magnetic_order": "none"}, "notes_on_the_results": {"notes": ["In 10²¹ V/m², Vzz comes out as −17.2 (asymmetry 0.04) at Pd. That isn't given as a value, since it's what is left of large parts that cancel, on which our codes have disagreed.", "By Löwdin's projections, Cl1's p orbital along the axis of Vzz holds 1.67 electrons, and the two across it 1.88 each on average; Cl2's p orbital along the axis of Vzz holds 1.63 electrons, and the two across it 1.88 each on average. These counts move charge from anions to cations, so they compare only between sites with like neighbours, and to about 0.03 electron. In our tests such counts followed large changes of a gradient, but not always those of about 10%.", "Where the asymmetry is near 1, Vzz's sign and axis say little."]}, "run_times": {"this_property": ["r²SCAN+rVV10 single point with electric field gradients (7 atoms, 144 k-points): 15 s on 4 vCPUs (AMD EPYC).", "r²SCAN+rVV10 single point (7 atoms, 144 k-points): 21 s on 4 vCPUs (Intel Xeon).", "Together these used 2.4 vCPU-minutes."]}}